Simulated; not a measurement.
{"formula": "CsNaYCl5", "space_group": "C2/c", "property": "orbital make-up of the electronic states", "method": {"name": "r²SCAN+rVV10, with Löwdin's projections of the states", "program": "our DFT code", "known_error": "In our tests on 61 crystals, our DFT code and VASP agreed within 0.05 eV on a centre and 1 point on a share nine times in ten, but another choice of orbitals often changes a share by 10 to 60% of itself, and typically moves a centre by 0.1 eV, or by 0.3 for an early metal's d and 0.7 for a metal's p."}, "notes": ["Our DFT code projects the states on free atoms' orbitals, made orthogonal by Löwdin's method, and our own script averages over energy, so counts and shares are approximate.", "A shell's centre is the mean energy of the middle 80% of its filled states, over all its element's atoms, and its marks are the means around their 10% and 90% points. Its count includes its share of the bonds, so a formally empty shell has one too.", "Energies are from the valence-band top, and states are counted down to −17 eV. A shell may have gaps between its marks, so its centre is a mean and needn't be a level. Weight in a distant band can pull a mark far out, and the centre too.", "The shares of the highest filled and the lowest empty state are means over any states that are degenerate with them. Those within 0.3 eV can differ, since a flatter band nearby can outweigh that state.", "The rest of the states lies in shells that aren't named, such as most elements' outer s, or in no orbital, as between the atoms. Most metals' empty p shells aren't projected on, so their neighbours' counts and shares take in part of that weight.", "The empty d shell of Cs isn't projected on, so the other atoms' shares take in part of that weight.", "The d shell of Y is wide enough to take in part of the neighbours' states, so its weight in the filled states can be too high.", "These states are calculated without spin–orbit coupling, which would split Cs 5p.", "The remaining notes are on the crystal's structure and ground state.", "The gap of a halide in r²SCAN+rVV10 is typically 25 to 35% too narrow, by our tests."], "values": {"filled_shells": {"Cs 5p": {"electrons_per_atom": 6.0, "centre_eV": -5.65, "lower_mark_eV": -5.7, "upper_mark_eV": -5.4}, "Y 4d": {"electrons_per_atom": 1.6, "centre_eV": null, "lower_mark_eV": null, "upper_mark_eV": -0.9}, "Cl 3p": {"electrons_per_atom": 5.6, "centre_eV": -1.0, "lower_mark_eV": -2.0, "upper_mark_eV": -0.2}}, "shares_within_0.3_eV_of_the_valence_band_top_percent": {"Cl 3p": 98, "the rest": 1}, "shares_within_0.3_eV_of_the_conduction_band_bottom_percent": {"Y 4d": 86, "Cl 3p": 7, "the rest": 7}, "shares_of_the_highest_filled_state_percent": {"Cl 3p": 99, "the rest": 1}, "shares_of_the_lowest_empty_state_percent": {"Y 4d": 88, "Cl 3p": 5, "the rest": 7}}, "structure": {"cell": {"a": 8.507, "b": 12.721, "c": 9.925, "beta": 105.73}, "sites": [["Cs", "4e", 0, 0.3443, 0.25], ["Na", "4e", 0, 0.6743, 0.25], ["Y", "4a", 0, 0, 0], ["Cl", "4e", 0, 0.0722, 0.25], ["Cl", "8f", 0.0955, 0.19, 0.5867], ["Cl", "8f", 0.1926, 0.4421, 0.9564]], "relaxed_in": "r²SCAN+rVV10", "starting_structure": "a calculated one from the Alexandria database"}, "ground_state": {"method": "r²SCAN+rVV10", "program": "our DFT code", "energy_above_hull_meV_per_atom": 69, "magnetic_order": "none"}, "notes_on_the_results": {"notes": ["Part of Y 4d lies far down, among the s bands, which pull its lower mark down to −13.2 eV, and can pull its centre too, which comes out at −3.19 eV, so neither is given as a value.", "The highest energy at which Cs 5p holds most of the states is −5.53 eV, and the next band begins 2.45 eV above that."]}, "run_times": {"this_property": ["Our DFT code, r²SCAN+rVV10 single point with density of states (16 atoms, 48 k-points, 384-point k-mesh for the density of states): 1.7 min on 16 vCPUs (Intel Xeon)."]}}